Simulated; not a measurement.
{"formula": "BaZn13", "space_group": "Fm-3c", "property": "surface energy and work function", "of": {"face": "(1 0 0)", "terminations": ["Ba, with 2 Zn at 0.87 Å beneath it as cut", "2 Zn, with 2 Zn at 0.72 Å and 5 Zn at 2.18 Å beneath it as cut"]}, "method": {"name": "r²SCAN on a slab", "program": "dft", "known_error": "In our r²SCAN tests, work functions were 0.2 eV too low on average and up to 0.7 (37 faces of 16 crystals), and five elements' mean surface energies within 21% of measurement; compounds' are untested."}, "notes": ["The surface stress is rough: in our test on one face of a metal, it went from 0.8 to 1.9 N/m with the mesh and the thickness.", "The slab's two sides differ, so its energy and stress are their means, and any pair of numbers is in the order of the terminations.", "The slab is bare and stoichiometric. A learned potential (PET-OMat) chose its cut and starting positions, from which r²SCAN relaxed it, with its middle held. A reconstruction may have been missed, and no other thickness was tried."], "structure": {"cell": {"a": 12.192}, "sites": [["Ba", "8a", 0.25, 0.25, 0.25], ["Zn", "8b", 0, 0, 0], ["Zn", "96i", 0, 0.1194, 0.1786]], "relaxed_in": "r²SCAN", "starting_structure": "a calculated one from the Materials Project", "slab": {"atoms": 56, "thickness_A": 12.2, "surface_cell": {"a": 8.62, "b": 8.62, "gamma": 90.0}}}, "values": {"mean_surface_energy_J_per_m2": 1.1, "work_function_eV": [2.15, 4.49], "mean_tensile_surface_stress_averaged_over_directions_N_per_m": 1.3, "outer_atoms_move_out_from_slab_middle_A": [{"Ba": 0.02}, {"Zn": -0.09}]}, "ground_state": {"method": "r²SCAN", "program": "dft", "energy_above_hull_meV_per_atom": 0, "magnetic_order": "none"}, "notes_on_the_results": {"notes": ["The cut breaks 32.3 Ba–Zn (3.55 Å) and 21.5 Zn–Zn (2.57 to 2.70 Å) bonds per nm², for the two new faces together.", "Another cut of this face gives 1.08 J/m²."]}, "run_times": {"this_property": ["The learned potential PET-OMat, first guess at the structure, which DFT may not use (28 atoms): 12 s on 4 vCPUs (AMD EPYC).", "The learned potential PET-OMat, screening and relaxations of candidate slabs, 5 runs: from 67 s (at most 112 atoms, 1 face) to 3.0 min (at most 112 atoms, 6 faces) on 16 vCPUs (AMD EPYC), summing to 10 min.", "r²SCAN relaxation in a fixed cell, 6 runs (cell with vacuum): from 45 s (56 atoms, 25 k-points, 4 steps) to 4.3 min (112 atoms, 15 k-points, 4 steps) on 16 vCPUs (AMD EPYC), summing to 11 min.", "r²SCAN single point, 10 runs: from 56 s (56 atoms, 49 k-points, cell with vacuum) to 4.7 min (56 atoms, 280 k-points) on 16 vCPUs (AMD EPYC), summing to 21 min.", "Together these used 11 vCPU-hours.", "These runs were for 6 cuts of its faces together."]}}